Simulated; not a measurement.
{"formula": "K3NO4", "space_group": "Pnma", "property": "Seebeck coefficient against doping and temperature", "of": {"carriers": "holes"}, "method": {"name": "Boltzmann equation at a constant relaxation time, on r²SCAN's bands with spin–orbit coupling", "program": "The DFT code and BoltzTraP2 26.3.1", "known_error": "In our only tests with gaps over 1 eV in r²SCAN, on three oxides and TiCoSb, whose gaps reach 2.2 eV, it fell short of all 14 measured coefficients, typically by a third. Our checks add no k-points between the lines that a note describes, so a value can occasionally be off by several times what they show, above all where many bands cross near an edge, as in a supercell."}, "notes": ["Each mass is that of one parabolic band with as many holes and the same conductivity or Seebeck coefficient.", "The values without an axis are for grains of all orientations side by side.", "While one sign of carrier conducts, the coefficient depends on how the relaxation time changes with energy, and not on its length. The second set of values has scattering in proportion to the density of states, which in doped crystals missed measurements by more, nearly always falling short, and sometimes had the wrong sign.", "Doping only moves the Fermi level in the static crystal's bands, which is crude at 10²¹ per cm³. Phonon drag and polarons are left out, and whether the crystal can be so doped or so heated isn't calculated.", "The remaining notes are on the crystal's structure and ground state.", "The gap in r²SCAN is typically 20 to 30% too narrow, by our tests."], "caution": "Some of these results are doubtful; see the notes after them.", "values": {"net_doping_per_cm3": [1e+18, 1e+19, 1e+20, 1e+21], "seebeck_coefficient_microvolt_per_K": {"300 K": [836, 637, 439, 238], "600 K": [877, 679, 480, 281], "900 K": [902, 704, 505, 306]}, "seebeck_coefficient_with_scattering_by_density_of_states_microvolt_per_K": {"300 K": [829, 631, 432, 231], "600 K": [877, 679, 480, 281], "900 K": [923, 725, 526, 329]}, "seebeck_coefficient_by_axis_microvolt_per_K": {"a": {"300 K": [923, 725, 526, 322], "600 K": [null, null, null, null], "900 K": [null, null, null, null]}, "b": {"300 K": [814, 616, 417, 215], "600 K": [851, 652, 454, 253], "900 K": [877, 679, 480, 281]}, "c": {"300 K": [923, 724, 526, 323], "600 K": [924, 726, 527, 326], "900 K": [932, 733, 535, 335]}}, "conductivity_over_relaxation_time_1e18_per_ohm_m_s": {"300 K": [0.0015, 0.015, 0.14, 1.4], "600 K": [0.00092, 0.0092, 0.092, 0.89], "900 K": [0.00066, 0.0066, 0.066, 0.64]}, "conductivity_over_relaxation_time_by_axis_1e18_per_ohm_m_s": {"a": {"300 K": [0.00056, 0.0056, 0.056, 0.59], "600 K": [null, null, null, null], "900 K": [null, null, null, null]}, "b": {"300 K": [0.0035, 0.035, 0.35, 3.3], "600 K": [0.0018, 0.018, 0.18, 1.7], "900 K": [0.0012, 0.012, 0.11, 1.1]}, "c": {"300 K": [0.00031, 0.0031, 0.031, 0.33], "600 K": [0.00034, 0.0034, 0.034, 0.34], "900 K": [0.00029, 0.0029, 0.029, 0.28]}}, "fermi_level_below_the_valence_band_top_eV": {"300 K": [-0.21, -0.15, -0.09, -0.03], "600 K": [-0.46, -0.34, -0.22, -0.1], "900 K": [-0.72, -0.54, -0.36, -0.18]}, "conductivity_mass_in_electron_masses": {"300 K": [19, 19, 19, 20], "600 K": [31, 31, 31, 32], "900 K": [43, 43, 43, 44]}, "seebeck_mass_in_electron_masses": {"300 K": [14, 14, 14, 13], "600 K": [9.8, 9.7, 9.7, 9.4], "900 K": [7.9, 7.9, 7.9, 7.7]}, "highest_power_factor_over_relaxation_time_1e10_W_per_m_K2_s": {"300 K": 7.9, "600 K": 7.0, "900 K": 6.0}, "doping_at_that_power_factor_per_cm3": {"300 K": 1e+21, "600 K": 1e+21, "900 K": 1e+21}, "seebeck_coefficient_at_that_power_factor_microvolt_per_K": {"300 K": 238, "600 K": 281, "900 K": 306}, "gap_of_these_bands_eV": 4.47}, "structure": {"cell": {"a": 10.86, "b": 7.934, "c": 5.679}, "sites": [["K", "4c", 0.0685, 0.25, 0.1252], ["K", "8d", 0.1435, 0.0081, 0.6761], ["N", "4c", 0.384, 0.25, 0.7874], ["O", "4c", 0.2728, 0.25, 0.9074], ["O", "4c", 0.4797, 0.25, 0.9505], ["O", "8d", 0.1077, 0.6062, 0.1497]], "relaxed_in": "r²SCAN", "starting_structure": "a measured one from the Crystallography Open Database"}, "ground_state": {"method": "r²SCAN", "program": "dft", "energy_above_hull_meV_per_atom": 0, "magnetic_order": "none"}, "notes_on_the_results": {"notes": ["The holes are so heavy that they may hop rather than move in bands, which the calculation assumes.", "The bands have a gap of 4.47 eV, against a gap of 4.47 eV without spin–orbit coupling.", "Within 0.3 eV of their top, the valence bands have maxima at Γ (one valley, shared by 2 bands), at the zone-boundary point k = (0.5, 0, 0) (one valley), at Γ (one valley, 0.04 eV lower), at the zone-boundary point k = (0.5, 0, 0) (one valley, 0.06 eV lower) and further off at other points. Here k is in the reciprocal axes of the conventional cell. Valleys with a barrier of under 15 meV between them count as one. Where two bands cross, the interpolation can make the crossing look like a valley.", "The sums count the calculated bands' states within 1.2 eV of the band edges, with BoltzTraP2's limit on the Fermi function's argument (fd._FD_XMAX) set to 60. For the second set, our script finds the mean squared velocity at each energy in bins of 0.005 meV, on up to eight randomly shifted k-meshes.", "BoltzTraP2 interpolated the bands from 206 k-points that symmetry leaves distinct, and misses further points near the edges by about 1 meV. The crystal's lattice planes lie up to 10.9 Å apart, so each k-point near a band edge was put on a line of 12 across the zone, at right angles to those planes. As a check, the sums were repeated with lines of half as many, and with a Fourier series that is smoother from one line to the next, each time with other random shifts. That changes the given tables of Seebeck coefficients and conductivities by 4% or less, with a coefficient's size taken as at least 86 μV/K and at most 500. Any that it changes by over 5%, or doesn't give, is null, as is an axis's coefficient wherever its conductivity is. So is any mass or power factor that rests on one, or itself changes by over 10%, or whose best doping isn't settled.", "The highest power factor is sought among the dopings of 10¹⁷ to 10²¹ per cm³ that give the coefficient the carriers' own sign, and leave the Fermi level within 0.5 eV of the gap. At 300, 600 and 900 K it is still rising at one of those limits."]}, "run_times": {"this_property": ["r²SCAN+SOC single point with band energies, 3 runs (32 atoms, 24 k-points): from 46 s (bands at 24 k-points) to 1.7 min (bands at 53 k-points) on 16 vCPUs (Intel Xeon), summing to 3.4 min.", "r²SCAN+SOC single point with band energies (32 atoms, 24 k-points, bands at 142 k-points): 1.8 min on 16 vCPUs (Intel Xeon).", "BoltzTraP2, band interpolation and Boltzmann transport, 3 runs (32 atoms, 16 bands): from 32 s to 33 s (both of those: 206 irreducible k-points) on 4 vCPUs (Intel Xeon), summing to 98 s.", "BoltzTraP2, band interpolation and search for valleys (32 atoms, 16 bands, 70 irreducible k-points): 3 s on 4 vCPUs (AMD EPYC).", "Together these used 89 vCPU-minutes."]}}